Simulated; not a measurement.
{"formula": "BaEu2ZnO5", "space_group": "Pnma", "property": "relaxed structure and ground state", "method": {"name": "r²SCAN0", "program": "dft", "in_general": "The crystal is relaxed with density functional theory in a plane-wave PAW code, using r²SCAN0, a hybrid of r²SCAN with a quarter of exact exchange, with spin. DFT starts from a learned potential's guess (PET-MAD or PET-OMat) where that lies near the starting structure, and from the starting structure too where the guess goes far. A few collinear magnetic orders are tried wherever a moment survives, and the relaxation keeps the starting symmetry unless such an order lowers it. All this is at 0 K, for perfectly ordered crystals, without zero-point energy, spin–orbit coupling, a Hubbard U or long-range dispersion forces. Here r²SCAN relaxes each crystal first and searches its magnetic orders. r²SCAN0 then relaxes it again on a coarser k-mesh, and its energy is corrected to the usual mesh by the change that r²SCAN shows between the two. In HSE06, where we tested it, that leaves an error of about 2 meV per atom in an insulator, and up to 20 in a metal. Where both functionals give a crystal no moments and a gap of over 0.15 eV, and r²SCAN shows that the coarser mesh displaces its structure, that is corrected in the same way."}, "notes": ["Eu's 4f electrons are in the valence. Functionals often place such levels poorly, and we haven't tested r²SCAN0 on them."], "caution": "Some of these results are doubtful; see the notes after them.", "values": {"volume_Å3_per_atom": 14.27, "density_g_per_cm3": 7.59, "formation_energy_eV_per_atom": -2.796, "band_gap_eV": 4.48, "least_direct_gap_eV": 4.48, "magnetic_order": "antiferromagnetic", "net_spin_moment_μB_per_formula_unit": 0.0, "largest_atomic_spin_moment_μB": 5.92}, "structure": {"cell": {"a": 12.468, "b": 5.757, "c": 7.157}, "sites": [["Ba", "4c", 0.0997, 0.25, 0.0744], ["Eu", "4c", 0.2086, 0.25, 0.6179], ["Eu", "4c", 0.426, 0.25, 0.8966], ["Zn", "4c", 0.3503, 0.25, 0.3073], ["O", "4c", 0.4012, 0.25, 0.5673], ["O", "8d", 0.0659, 0.5054, 0.6676], ["O", "8d", 0.2252, 0.004, 0.3538]], "relaxed_in": "r²SCAN0", "starting_structure": "a measured one from the Crystallography Open Database", "before_relaxation": {"space_group": "Pnma", "cell": {"a": 12.536, "b": 5.791, "c": 7.179}, "sites": [["Ba", "4c", 0.0991, 0.25, 0.0762], ["Eu", "4c", 0.2075, 0.25, 0.6182], ["Eu", "4c", 0.4253, 0.25, 0.8977], ["Zn", "4c", 0.3503, 0.25, 0.3092], ["O", "4c", 0.4022, 0.25, 0.5833], ["O", "8d", 0.0632, 0.5052, 0.6662], ["O", "8d", 0.2216, 0.0025, 0.353]]}}, "measured": ["Measured at an unlisted temperature: a = 12.536 Å, b = 5.791 Å and c = 7.179 Å (Kaduk et al., Journal of Research of the National Institute of Standards and Technology, 1999; COD 1521348). The relaxed volume is 1.4% smaller. In the measured cell, the relaxed fractional coordinates put every atom within 0.12 Å of its measured place."], "notes_on_the_results": {"notes": ["Relaxed BaEu₂ZnO₅: space group Pnma, 36 atoms in the primitive cell, 14.27 Å³ per atom, 7.59 g/cm³", "Neighbours: Ba has 11 O at 2.67 to 3.29 Å and 1 Zn at 3.22 Å. Eu1 and Eu2 have 7 O at 2.33 to 2.43 Å and 1 Zn at 2.84 to 3.09 Å. Zn has 5 O (1 at 1.97, 2 at 2.02 and 2 at 2.13 Å) and 2 Eu at 2.84 and 3.09 Å [ZnO₅ square pyramid]. O1 has 1 Zn at 1.97 Å, 2 Eu at 2.38 and 2.43 Å and 3 Ba (1 at 2.67 and 2 at 2.88 Å). O2 and O3 have 1 Zn at 2.02 to 2.13 Å, 3 Eu at 2.33 to 2.41 Å and 2 Ba at 2.91 to 3.29 Å. The shortest Eu–Eu distance is 3.37 Å, Ba–Eu 3.54 Å and Ba–Ba 3.95 Å.", "Formation energy: −2.796 eV per atom, from bcc Ba (space group Im-3m), distorted bcc Eu (space group Cmme, antiferromagnetic in the lowest state that our search found in r²SCAN0), hcp Zn (space group P6_3/mmc) and O₂ molecules.", "A moment of about 6 μB marks Eu as trivalent, or nearly so. The real trivalent ion has no moment in its ground state, since its orbital moment, which is left out here, cancels its spin. Functionals also tend to put its one empty majority-spin 4f level too low, which can make a gap far too narrow.", "Magnetism: antiferromagnetic, with no net moment. Spins are opposed in all of the Eu1–Eu2 pairs at 3.37 Å and in none at 3.52 Å. The pairs that O bridges at over 140° are Eu–O–Eu at 4.71 Å (164°), half opposed. The moments within atomic spheres, whose radii are about 0.4 of each atom's shortest bond and so grow with it, are Eu1 ±5.92, Eu2 ±5.92, O2 0.00 μB. r²SCAN searched the magnetic orders from 52 collinear starts, and its best with opposed spins was then relaxed in r²SCAN0, as were parallel spins. In r²SCAN0 it lies 1.3 meV per Eu below them. In r²SCAN itself, the best order with opposed spins lies 1.1 meV per Eu above parallel spins.", "r²SCAN had relaxed the crystal to 14.47 Å³ per atom.", "Band gap (r²SCAN0): 4.48 eV, direct. That is in the zone of the magnetic cell, which is twice as large as the crystal's primitive cell and folds its bands. On this structure r²SCAN's gap is 0.44 eV, and direct."], "on_the_method": {"caveats": ["A moment of about 6 μB marks Eu as trivalent, or nearly so. The real trivalent ion has no moment in its ground state, since its orbital moment, which is left out here, cancels its spin. Functionals also tend to put its one empty majority-spin 4f level too low, which can make a gap far too narrow."]}}, "run_times": {"this_calculation": ["The learned potential PET-OMat, first guess at the structure, which DFT may not use (36 atoms): 14 s on 4 vCPUs (AMD EPYC).", "r²SCAN single point, 3 runs (spin-polarised): from 24 s (36 atoms, 4 k-points) to 56 s (36 atoms, 16 k-points) on 4 vCPUs (AMD EPYC), summing to 2.1 min.", "r²SCAN single point, 61 runs (spin-polarised): from 11 s (36 atoms, 24 k-points, light settings) to 2.0 min (72 atoms, 48 k-points) on 16 vCPUs, summing to 29 min.", "r²SCAN relaxation (36 atoms, 40 k-points, spin-polarised, 5 steps): 41 s on 16 vCPUs (AMD EPYC).", "r²SCAN0 single point (36 atoms, 4 k-points, spin-polarised): 53 s on 16 vCPUs (AMD EPYC).", "r²SCAN0 single point, 2 runs (72 atoms, spin-polarised): 53 s (2 k-points) and 73 s (4 k-points) on 32 vCPUs (AMD EPYC).", "PBEsol+U single point, 4 runs (spin-polarised): from 21 s (36 atoms, 6 k-points) to 44 s (72 atoms, 4 k-points) on 4 vCPUs (AMD EPYC), summing to 2.1 min.", "PBEsol+U search for the lowest filling of the orbitals (36 atoms, 6 k-points, spin-polarised, light settings): 6.0 min on 4 vCPUs (AMD EPYC).", "PBEsol+U search for the lowest filling of the orbitals (72 atoms, 4 k-points, spin-polarised, light settings): 4.4 min on 16 vCPUs (AMD EPYC).", "r²SCAN0 single point (36 atoms, 4 k-points, spin-polarised): 6.2 min on 16 vCPUs (AMD EPYC).", "r²SCAN0 single point (72 atoms, 2 k-points, spin-polarised): 32 min on 32 vCPUs (Intel Xeon).", "r²SCAN0 relaxation (72 atoms, 2 k-points, spin-polarised, 6 steps): 3.3 min on 32 vCPUs (Intel Xeon).", "r²SCAN0 relaxation (36 atoms, 4 k-points, spin-polarised, 6 steps): 3.0 min on 16 vCPUs (AMD EPYC).", "r²SCAN single point with band energies, 2 runs (72 atoms, 54 k-points, spin-polarised): 2.4 min (bands at 14 k-points) and 2.9 min (bands at 46 k-points) on 16 vCPUs (AMD EPYC).", "Together these used 34 vCPU-hours."]}}